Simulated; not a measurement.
{"formula": "CdZnSeS", "space_group": "P3m1", "property": "band gap under pressure", "method": {"name": "r²SCAN, from cells of slightly less and more volume with the shape and atoms relaxed, at 0 K", "program": "dft", "known_error": "In our tests of r²SCAN on nine mostly stiff crystals without moments, the gap's dE/d ln V was on average 1.0 eV from the measured one and its dE/dP 7 meV per GPa, though a soft crystal's error per GPa can be many times that."}, "notes": ["The remaining notes are on the crystal's structure and ground state.", "The gap in r²SCAN is typically 20 to 30% too narrow, by our tests."], "values": {"gap_slope_with_pressure_meV_per_GPa": 50.9, "gap_slope_with_log_volume_eV": -3.15, "least_direct_gap_slope_with_log_volume_eV": -3.15, "hydrostatic_bulk_modulus_GPa": 61.9}, "structure": {"cell": {"a": 4.074, "c": 6.691}, "sites": [["Cd", "1a", 0, 0, 0], ["Zn", "1b", "1/3", "2/3", 0.4852], ["Se", "1a", 0, 0, 0.6043], ["S", "1b", "1/3", "2/3", 0.1374]], "relaxed_in": "r²SCAN", "starting_structure": "a calculated one from the Open Quantum Materials Database"}, "ground_state": {"method": "r²SCAN", "program": "dft", "energy_above_hull_meV_per_atom": 41, "band_gap_eV": 1.7, "magnetic_order": "none"}, "notes_on_the_results": {"notes": ["With 2% less and more volume (steps of 0.02 in ln V), and the shape and atoms relaxed, the pressure changes by +1.29 and −1.18 GPa, which is a bulk modulus of 61.9 GPa. Each 1% of volume changes a by 0.36% and c by 0.28%.", "The r²SCAN gap changes by +63 meV when squeezed and by −63 meV when stretched, so dE/d ln V is −3.15 eV and dE/dP is 50.9 meV per GPa.", "The gap stays direct, so the least direct gap has nearly the same slope."]}, "run_times": {"this_property": ["r²SCAN relaxation in a fixed cell, 5 runs (4 atoms, 450 k-points): from 12 s (1 step) to 22 s (4 steps) on 4 vCPUs (AMD EPYC), summing to 89 s.", "r²SCAN single point with band energies, 3 runs (4 atoms, 144 k-points, bands at 46 k-points): 9 to 10 s each on 4 vCPUs (AMD EPYC), summing to 28 s.", "Together these used 7.8 vCPU-minutes."]}}